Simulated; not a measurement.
{"formula": "Ti2OsPdSb2", "space_group": "I-42d", "property": "relaxed structure and formation energy", "method": {"name": "r²SCAN", "program": "dft", "known_error": "On compounds other than oxides and halides in our tests, it missed measured formation enthalpies by 0.06 eV per atom and volumes by 1.6% on average. Its competing phases and elements may have used any of our builds. Put on one zero, their energies agreed within 0.13 meV per atom in nine of ten, but about one magnetic run in fifty ended in another state."}, "notes": ["A learned potential took the relaxation's first steps, and DFT finished it. No distortion of lower symmetry was looked for, except any that an order of spins or orbitals brings, so the crystal may be unstable against one.", "The values with spin–orbit coupling rest on a further run, with no atom moved. All the others leave it out.", "The hull is built from a list of measured and predicted phases of these elements, in the same method. Most of those were relaxed by a learned potential and then loosely by DFT, which in a few left the potential's cell as it was.", "In our tests the cohesive energies of 22 transition metals missed by 0.4 eV per atom on average, and a compound carries its elements' errors in proportion.", "Our list of phases has no other structure of this formula, so none was compared."], "caution": "Some of these results are doubtful; see the notes after them.", "values": {"formation_energy_eV_per_atom": -0.649, "energy_above_hull_meV_per_atom": 0, "cohesive_energy_eV_per_atom": 5.1, "band_gap_eV": 0.84, "gap_is_direct": false, "least_direct_gap_eV": 0.98, "density_g_per_cm3": 9.03, "volume_Å3_per_atom": 19.48, "magnetic_order": "none", "formation_energy_with_spin_orbit_eV_per_atom": -0.64, "band_gap_with_spin_orbit_eV": 0.76, "least_direct_gap_with_spin_orbit_eV": 0.92, "dimensions_of_bonding": 3, "is_polar": false, "nearest_neighbours_Å": {"Ti–Os": 2.63, "Os–Sb": 2.67, "Pd–Sb": 2.67}, "neighbours": {"Ti": "2 Os at 2.63 Å, 2 Pd at 2.70 Å and 6 Sb (1 at 3.02, 4 at 3.08 and 1 at 3.15 Å)", "Os": "4 Ti at 2.63 Å and 4 Sb at 2.67 Å", "Pd": "4 Sb at 2.67 Å and 4 Ti at 2.70 Å", "Sb": "2 Os at 2.67 Å, 2 Pd at 2.67 Å and 6 Ti (1 at 3.02, 4 at 3.08 and 1 at 3.15 Å)"}, "lowest_mixture_of_other_formulas": [{"formula": "Ti3Pd4Sb4", "space_group": "I-42m", "share_of_atoms": 0.367, "formation_energy_eV_per_atom": -0.656, "structure_is_from": "OQMD"}, {"formula": "TiOs", "space_group": "Pm-3m", "share_of_atoms": 0.333, "formation_energy_eV_per_atom": -0.806, "structure_is_from": "the Materials Project"}, {"formula": "TiSb2", "space_group": "I4/mcm", "share_of_atoms": 0.2, "formation_energy_eV_per_atom": -0.417, "structure_is_from": "the Materials Project"}, {"formula": "PdSb2", "space_group": "Pa-3", "share_of_atoms": 0.1, "formation_energy_eV_per_atom": -0.344, "structure_is_from": "the Materials Project"}], "energy_above_that_mixture_meV_per_atom": -22}, "structure": {"cell": {"a": 6.165, "c": 12.3}, "sites": [["Ti", "8d", 0.2396, 0.25, 0.125], ["Os", "4a", 0, 0, 0], ["Pd", "4b", 0, 0, 0.5], ["Sb", "8d", 0.7505, 0.25, 0.125]], "relaxed_in": "r²SCAN", "before_relaxation": {"source": "a calculated one from the Open Quantum Materials Database", "space_group": "I-42d", "cell": {"a": 6.191, "c": 12.328}, "sites": [["Ti", "8d", 0.2398, 0.25, 0.125], ["Os", "4a", 0, 0, 0], ["Pd", "4b", 0, 0, 0.5], ["Sb", "8d", 0.7519, 0.25, 0.125]]}}, "notes_on_the_results": {"notes": ["The formation energy is relative to ω-Ti (lower in r²SCAN than its usual form), hcp Os, fcc Pd (ferromagnetic in r²SCAN, unlike the real metal; the moments lower that metal by about 10 meV per Pd atom) and rhombohedral Sb.", "No moments survive from a start with parallel spins.", "The band gap is indirect, from Γ to a point near k = (0, 0, 0.68). The least direct gap lies at a point near k = (0.09, 0, 0.28). Here k is in the reciprocal axes of the conventional cell.", "Without spin–orbit coupling, a narrow gap in r²SCAN of a compound of Sb, Te, Hg or Tl can be too wide as well as too narrow."]}, "run_times": {"relaxation_and_ground_state": ["The learned potential PET-MAD, first guess at the structure, which DFT may not use (12 atoms): 11 s on 4 vCPUs (Intel Xeon).", "r²SCAN single point, 4 runs (12 atoms): from 16 s (75 k-points) to 28 s (200 k-points) on 4 vCPUs (Intel Xeon), summing to 94 s.", "r²SCAN relaxation (12 atoms, 75 k-points, 4 steps): 17 s on 4 vCPUs (Intel Xeon).", "r²SCAN single point with band energies, 3 runs (12 atoms, 5×5×5 k-mesh): from 13 s (bands at 10 k-points) to 46 s (bands at 62 k-points) on 4 vCPUs (Intel Xeon), summing to 87 s.", "r²SCAN+SOC single point with band energies (12 atoms, 75 k-points, bands at 11 k-points): 23 s on 16 vCPUs (Intel Xeon).", "Together these used 20 vCPU-minutes."]}}